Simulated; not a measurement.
{"formula": "Sr4BiPO", "space_group": "I4mm", "property": "surface energy and band edges", "of": {"face": "(1 0 3)", "terminations": ["half a plane of Sr, with Sr at 0.25 Å and BiO at 1.55 Å beneath it as cut", "half a plane of Sr, with Sr at 0.10 Å and P at 1.48 Å beneath it as cut"]}, "method": {"name": "r²SCAN+rVV10 on a slab", "program": "dft"}, "notes": ["The cut leaves half of one plane on each side, and a face that ends in a whole plane can have very different values.", "The slab's two sides differ, so its energy and stress are their means, and any pair of numbers is in the order of the terminations.", "The slab is bare and stoichiometric. A learned potential (PET-OMat) chose its cut.", "The values leave out spin–orbit coupling.", "The remaining notes are on the crystal's structure and ground state.", "Without spin–orbit coupling, the gap in r²SCAN+rVV10 of a compound of Pb, Bi or Po can be far wider than the real one, as it is in PbTe and Bi₂Te₃.", "With spin–orbit coupling a gap in r²SCAN+rVV10 is usually too narrow, so it needn't be nearer the real one than the gap without."], "caution": "Some of these results are doubtful; see the notes after them.", "values": {"mean_surface_energy_J_per_m2": null, "ionisation_energy_eV": null, "electron_affinity_eV": null}, "structure": {"cell": {"a": 4.863, "c": 17.161}, "sites": [["Sr", "2a", 0, 0, 0], ["Sr", "2a", 0, 0, 0.3554], ["Sr", "4b", 0, 0.5, 0.1578], ["Bi", "2a", 0, 0, 0.8043], ["P", "2a", 0, 0, 0.5336], ["O", "2a", 0, 0, 0.142]], "relaxed_in": "r²SCAN+rVV10", "starting_structure": "a calculated one from the Alexandria database", "slab": {"atoms": 84, "thickness_A": 22.2, "surface_cell": {"a": 9.73, "b": 11.52, "gamma": 102.2}}}, "ground_state": {"method": "r²SCAN+rVV10", "program": "dft", "energy_above_hull_meV_per_atom": 3, "magnetic_order": "none"}, "notes_on_the_results": {"notes": ["Those differ slightly, which adds to the error of any difference between the runs, and can by itself fail a check.", "As cut, the slab has an electric field inside, from a polar cut or from charge that passes between its sides, and it wasn't relaxed. Another termination of this face needn't have one. Such a field tilts a slab's levels, and makes its energy depend on its thickness. So its figures are unreliable, and none is given as a value.", "The cut breaks 10.0 Sr–Bi (3.36 to 3.55 Å), 5.5 Sr–P (3.23 to 3.49 Å) and 2.7 Sr–O (2.44 to 2.45 Å) bonds per nm², for the two new faces together."], "on_the_method": {"known_error": "None applies, since it gives no value."}}, "run_times": {"this_property": ["The learned potential PET-OMat, first guess at the structure, which DFT may not use (7 atoms): 6 s on 4 vCPUs (AMD EPYC).", "The learned potential PET-OMat, screening and relaxations of candidate slabs, 5 runs (at most 128 atoms): from 30 s (1 face) to 2.2 min (13 faces) on 16 vCPUs, summing to 4.8 min.", "r²SCAN+rVV10 single point (21 atoms, 25 k-points, cell with vacuum): 89 s on 4 vCPUs (AMD EPYC).", "r²SCAN+rVV10 single point (21 atoms, 144 k-points, cell with vacuum): 89 s on 16 vCPUs (AMD EPYC).", "r²SCAN+rVV10 single point, 6 runs: from 9 s (7 atoms, 63 k-points) to 30 s (28 atoms, 4 k-points, cell with vacuum) on 4 vCPUs (AMD EPYC), summing to 1.7 min.", "r²SCAN+rVV10 single point, 16 runs: from 20 s (28 atoms, 9 k-points, cell with vacuum) to 6.7 min (84 atoms, 30 k-points, cell with vacuum) on 16 vCPUs, summing to 23 min.", "r²SCAN+rVV10 relaxation in a fixed cell, 5 runs (cell with vacuum, 6 steps): from 28 s (28 atoms, 6 k-points) to 2.4 min (56 atoms, 24 k-points) on 16 vCPUs (AMD EPYC), summing to 5.0 min.", "r²SCAN+rVV10 single point with band energies (42 atoms, 9 k-points, bands at 17 k-points, cell with vacuum): 81 s on 16 vCPUs (AMD EPYC).", "r²SCAN+rVV10 single point with band energies, 2 runs (7 atoms, bands at 1 k-point): 8 s (75 k-points) and 9 s (72 k-points) on 4 vCPUs (AMD EPYC).", "HSE06 single point (7 atoms, 72 k-points): 12 s on 16 vCPUs (AMD EPYC).", "HSE06 single point, 2 runs (cell with vacuum): 45 s (28 atoms, 4 k-points) and 3.4 min (35 atoms, 10 k-points) on 16 vCPUs (AMD EPYC).", "Together these used 11 vCPU-hours.", "These runs were for 6 cuts of its faces together."]}}